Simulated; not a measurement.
{"series": "Core levels after adsorption of the disubstituted silanes, SiH2X2, on bare anatase TiO₂(101)", "what_changes": "the group X", "about": "These values are gathered from the members' own records, and the series may have further members that aren't given here. A pair of members is compared in the methods that have both. The methods disagree on it if two put it in opposite orders, each by more than any stated margin, and it's otherwise too close to tell if one is within that margin. Signs are counted likewise. A percentage is null where the mean size is within the margin. Agreement between methods doesn't show that they're right.", "quantities": [{"quantity": "Si 2p3/2 binding energy from the clean face's vacuum level, in eV", "methods_and_checks": ["Plane-wave PAW DFT in VASP 6.6.1, as the difference of total energies with and without a core hole, corrected on a surface for the hole's periodic images. Each functional takes the same structure, which r²SCAN+rVV10 in our DFT code relaxed, mostly from a learned potential's proposal. Each element's binding energies are tied to one measured line, so the functionals' agreement on their size shows little, and it's their changes between members that test them. The runs have a frozen core, and on our test molecules r²SCAN's 2p shifts of Al, Si, P and S were on average 6 to 7% larger than all-electron PySCF's, by up to 0.6 eV, and some metals' were off by as large a share or more. A small shift whose initial- and final-state parts nearly cancel can be off by a larger one. A member with unlike atoms of an element gives the sort that its note names. Unless the quantity names an element, that atom can be of another element from one member to the next, as the one that binds comes first. Outside metals each face has its own zero, its vacuum level, so a change of binding energy between faces includes that of their potentials, and spectra wouldn't show it as it stands. Members can differ in their site and coverage, and their own records have the known errors."], "members": [{"member": "SiH2Cl2", "note": "2p3/2 of Si in SiH2Cl2, bonded to 2 H and 2 Cl; its sort is unchecked against measurements", "r²SCAN": 108.38, "HSE06": 108.47, "PBEsol": 108.18}, {"member": "SiH2I2", "note": "2p3/2 of Si in SiH2I2, bonded to 2 H and 2 I; its sort is unchecked against measurements", "r²SCAN": 107.52, "HSE06": 107.62, "PBEsol": 107.4}], "agreement": {"margin": 0.1, "all methods": {"on_each_member's_sign": {"agree": 2, "disagree": 0}, "on_each_pair's_order": {"agree": 1, "disagree": 0}}, "HSE06 against r²SCAN": {"on_each_member's_sign": {"agree": 2, "disagree": 0}, "on_each_pair's_order": {"agree": 1, "disagree": 0}, "mean_difference": 0.095, "mean_absolute_difference_as_percent_of_the_mean_size": 0.1, "mean_absolute_difference_in_changes_between_members_as_percent_of_their_mean_size": 1.2}, "PBEsol against r²SCAN": {"on_each_member's_sign": {"agree": 2, "disagree": 0}, "on_each_pair's_order": {"agree": 1, "disagree": 0}, "mean_difference": -0.16, "mean_absolute_difference_as_percent_of_the_mean_size": 0.1, "mean_absolute_difference_in_changes_between_members_as_percent_of_their_mean_size": 9.3}}}, {"quantity": "shift of the named atom's line from the free molecule's, in eV", "methods_and_checks": ["Plane-wave PAW DFT in VASP 6.6.1, as the difference of total energies with and without a core hole, corrected on a surface for the hole's periodic images. Each functional takes the same structure, which r²SCAN+rVV10 in our DFT code relaxed, mostly from a learned potential's proposal. Each element's binding energies are tied to one measured line, so the functionals' agreement on their size shows little, and it's their changes between members that test them. The runs have a frozen core, and on our test molecules r²SCAN's 2p shifts of Al, Si, P and S were on average 6 to 7% larger than all-electron PySCF's, by up to 0.6 eV, and some metals' were off by as large a share or more. A small shift whose initial- and final-state parts nearly cancel can be off by a larger one. A member with unlike atoms of an element gives the sort that its note names. Unless the quantity names an element, that atom can be of another element from one member to the next, as the one that binds comes first. Outside metals each face has its own zero, its vacuum level, so a change of binding energy between faces includes that of their potentials, and spectra wouldn't show it as it stands. Members can differ in their site and coverage, and their own records have the known errors."], "members": [{"member": "SiH2Cl2", "note": "2p3/2 of Si in SiH2Cl2, bonded to 2 H and 2 Cl; counted from free SiH2Cl2's Si bonded to 2 H and 2 Cl; its sort is unchecked against measurements", "r²SCAN": -0.47, "HSE06": -0.42, "PBEsol": -0.55}, {"member": "SiH2I2", "note": "2p3/2 of Si in SiH2I2, bonded to 2 H and 2 I; counted from free SiH2I2's Si bonded to 2 H and 2 I; its sort is unchecked against measurements", "r²SCAN": -0.5, "HSE06": -0.45, "PBEsol": -0.56}], "agreement": {"margin": 0.1, "all methods": {"on_each_member's_sign": {"agree": 2, "disagree": 0}, "on_each_pair's_order": {"agree": 0, "disagree": 0, "too_close_to_tell": 1}}, "HSE06 against r²SCAN": {"on_each_member's_sign": {"agree": 2, "disagree": 0}, "on_each_pair's_order": {"agree": 0, "disagree": 0, "too_close_to_tell": 1}, "mean_difference": 0.05, "mean_absolute_difference_as_percent_of_the_mean_size": 10.3, "mean_absolute_difference_in_changes_between_members_as_percent_of_their_mean_size": null}, "PBEsol against r²SCAN": {"on_each_member's_sign": {"agree": 2, "disagree": 0}, "on_each_pair's_order": {"agree": 0, "disagree": 0, "too_close_to_tell": 1}, "mean_difference": -0.07, "mean_absolute_difference_as_percent_of_the_mean_size": 14.4, "mean_absolute_difference_in_changes_between_members_as_percent_of_their_mean_size": null}}}, {"quantity": "shift from the substrate's own line, of a surface atom that the species has changed, in eV", "methods_and_checks": ["Plane-wave PAW DFT in VASP 6.6.1, as the difference of total energies with and without a core hole, corrected on a surface for the hole's periodic images. Each functional takes the same structure, which r²SCAN+rVV10 in our DFT code relaxed, mostly from a learned potential's proposal. Each element's binding energies are tied to one measured line, so the functionals' agreement on their size shows little, and it's their changes between members that test them. The runs have a frozen core, and on our test molecules r²SCAN's 2p shifts of Al, Si, P and S were on average 6 to 7% larger than all-electron PySCF's, by up to 0.6 eV, and some metals' were off by as large a share or more. A small shift whose initial- and final-state parts nearly cancel can be off by a larger one. A member with unlike atoms of an element gives the sort that its note names. Unless the quantity names an element, that atom can be of another element from one member to the next, as the one that binds comes first. Outside metals each face has its own zero, its vacuum level, so a change of binding energy between faces includes that of their potentials, and spectra wouldn't show it as it stands. Members can differ in their site and coverage, and their own records have the known errors."], "members": [{"member": "SiH2Cl2", "note": "2p3/2 of surface Ti bonded to 5 O, and to Cl of the species; its sort is unchecked against measurements", "r²SCAN": -0.11, "HSE06": -0.17, "PBEsol": -0.1}, {"member": "SiH2I2", "note": "2p3/2 of surface Ti bonded to 5 O, and to I of the species; its sort is unchecked against measurements", "r²SCAN": -0.15, "HSE06": -0.21, "PBEsol": -0.14}], "agreement": {"margin": 0.1, "all methods": {"on_each_member's_sign": {"agree": 1, "disagree": 0, "too_close_to_tell": 1}, "on_each_pair's_order": {"agree": 0, "disagree": 0, "too_close_to_tell": 1}}, "HSE06 against r²SCAN": {"on_each_member's_sign": {"agree": 2, "disagree": 0}, "on_each_pair's_order": {"agree": 0, "disagree": 0, "too_close_to_tell": 1}, "mean_difference": -0.06, "mean_absolute_difference_as_percent_of_the_mean_size": 46.2, "mean_absolute_difference_in_changes_between_members_as_percent_of_their_mean_size": null}, "PBEsol against r²SCAN": {"on_each_member's_sign": {"agree": 1, "disagree": 0, "too_close_to_tell": 1}, "on_each_pair's_order": {"agree": 0, "disagree": 0, "too_close_to_tell": 1}, "mean_difference": 0.01, "mean_absolute_difference_as_percent_of_the_mean_size": 7.7, "mean_absolute_difference_in_changes_between_members_as_percent_of_their_mean_size": null}}}]}